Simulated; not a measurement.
{"material": "amorphous As₂₇Se₇₃", "family": "selector and phase-change alloys", "design": {"base": "Se", "second": "As", "second_percent": 27, "third": null, "third_percent": 0, "fourth": null, "fourth_percent": 0}, "nominal_atomic_percent": {"As": 27.0, "Se": 73.0}, "method": "One cell of this glass, which learned potentials quenched from the melt and DFT then relaxed. One cell's values scatter about the glass's. The melts were cooled under a load, which was chosen to bring six trial glasses near their measured densities. So fast a quench leaves more disorder than a real glass has, and the composition may really crystallise or unmix. VASP then calculated the cells in r²SCAN+rVV10 at one k-point, without spin. A cell counts as relaxed if no force is over 0.15 eV/Å. A learned potential proposes how the ions follow a strain or a field, and directions in which it slides are pinned. That can leave one cell's modulus a fifth too high. The moduli are Voigt's averages, an upper bound. Neighbours are counted within 0.4 Å of the sum of their covalent radii but not across four-membered rings, and their means are over the atoms. The mean bond length averages each kind of bond's median. The formation energy is from the elements' crystals and molecules, whose runs had their own cutoff and k-meshes, with no correction. The electrons' responses are plain r²SCAN's. The spectrum is of independent electrons on a finer mesh, with the empty bands raised by HSE06's shift. Tauc's line is fitted where α is 100,000 to 400,000 per cm. The index is at 1550 nm, from that spectrum alone. The index leaves out the defects' absorption, below the Tauc gap or under 0.25 eV in r²SCAN. A nearly gapless cell's index can be a fifth from the others'.", "check_against_measurements": {"summary": "Against measurements on chalcogenide films and glasses, this method's mean error, and its root-mean-square error in a change, were: density 3% low and 4% (32 cases, and 1 with no value); Young's modulus 14% low and 20% (32 cases); index 7% high and 11% (18 cases); dielectric constant κ 4% high and 24% (8 cases, and 2 with no value); Tauc gap 22% low and 29% (27 cases). Over amorphous materials of all sorts, they were 1% high and 2% for 50 bond lengths, and 1% high and 13% for 53 coordination numbers. Between like materials the Tauc gap did no better than predicting no change. There were too few cases to judge dielectric constant κ. No formation energy or thermal conductivity was compared.", "properties": {"density": {"bar": "met", "least_change_taken_as_resolved": "10%"}, "Young's modulus": {"bar": "missed, with an error in a change of 20%, against a bar of 13% and 44% for predicting no change", "least_change_taken_as_resolved": "22%"}, "refractive index": {"bar": "missed, with an error in a change of 11%, against a bar of 3.5% and 22% for predicting no change", "least_change_taken_as_resolved": "13%"}, "mean bond length": {"bar": "missed, with an error in a change of 2.7% among films, against a bar of 2% and 22% for predicting no change", "least_change_taken_as_resolved": "4%"}, "mean coordination number": {"bar": "missed, with an error in a change of 13% (15% among films), against a bar of 10% and 69% for predicting no change", "least_change_taken_as_resolved": "17%"}}, "failed": {"Tauc gap, between like materials": "an error in a change of 29%, against a bar of 9% and 24% for predicting no change"}}, "atoms_in_the_cell": {"As": 28, "Se": 75}, "density_g_per_cm3": 4.318, "youngs_modulus_gpa": 11.751, "mean_coordination": 2.272, "mean_bond_length_angstrom": 2.406, "formation_energy_ev_per_atom": 0.005, "bulk_modulus_gpa": 10.367, "shear_modulus_gpa": 4.481, "failures": [], "structure_from_the_learned_potential": {"cubic_cell_side_angstrom": 14.405, "positions_angstrom": {"As": [[5.026, 12.776, 10.107], [3.701, 13.811, 0.764], [2.442, 1.75, 12.46], [8.076, 5.438, 12.603], [9.236, 9.431, 0.188], [6.55, 1.614, 9.139], [2.359, 9.541, 13.818], [11.879, 9.277, 6.073], [5.315, 4.501, 2.57], [7.56, 12.867, 0.841], [12.689, 3.296, 8.179], [0.217, 2.787, 3.445], [8.189, 10.116, 10.83], [9.948, 7.681, 3.531], [9.56, 12.214, 11.484], [0.925, 9.127, 3.047], [13.356, 3.78, 11.41], [8.538, 14.224, 3.568], [11.588, 0.152, 9.595], [14.226, 13.331, 5.542], [13.409, 6.818, 14.218], [11.098, 2.107, 3.61], [0.693, 9.548, 7.261], [4.178, 7.875, 1.868], [5.727, 13.856, 6.143], [0.774, 12.296, 0.816], [13.721, 14.083, 12.383], [10.567, 12.549, 6.428]], "Se": [[1.906, 7.626, 6.417], [8.489, 9.578, 3.925], [3.671, 10.802, 6.893], [9.826, 8.515, 10.172], [10.597, 2.11, 8.65], [7.3, 5.723, 3.173], [3.277, 9.695, 3.116], [9.445, 3.001, 2.063], [10.653, 7.215, 5.784], [11.007, 11.998, 4.065], [8.044, 0.48, 13.976], [10.021, 1.426, 0.376], [0.224, 10.592, 4.664], [0.195, 1.699, 13.383], [11.734, 11.336, 11.046], [0.799, 3.998, 1.471], [12.934, 4.053, 0.904], [6.42, 12.62, 8.137], [5.927, 3.114, 5.526], [2.375, 3.317, 4.351], [9.407, 13.482, 9.357], [9.088, 3.679, 11.285], [5.224, 5.249, 0.292], [4.145, 9.323, 12.204], [1.509, 11.583, 10.185], [6.747, 1.438, 3.037], [3.846, 1.704, 0.007], [13.018, 13.083, 0.028], [9.643, 1.138, 5.261], [0.966, 5.097, 11.212], [2.857, 1.242, 5.34], [4.675, 4.228, 7.261], [11.786, 8.872, 2.609], [3.653, 6.042, 3.36], [13.034, 8.494, 8.021], [2.034, 9.443, 9.417], [6.504, 9.313, 8.183], [9.814, 5.69, 14.269], [5.282, 9.273, 6.141], [12.876, 12.258, 7.213], [0.427, 9.234, 12.402], [14.069, 2.102, 9.767], [7.767, 4.488, 5.192], [1.581, 14.016, 2.246], [13.305, 9.272, 14.236], [2.823, 13.239, 9.149], [6.498, 7.079, 8.832], [2.194, 12.806, 13.336], [3.855, 12.511, 5.333], [12.712, 13.552, 3.655], [11.473, 6.352, 12.725], [7.232, 3.849, 9.843], [11.387, 9.117, 11.861], [1.501, 1.505, 7.27], [5.705, 0.493, 11.095], [7.481, 12.634, 5.014], [12.509, 5.236, 9.621], [4.306, 2.449, 8.731], [2.346, 7.328, 0.367], [2.524, 4.187, 12.724], [4.233, 6.983, 11.842], [13.836, 1.262, 6.18], [13.612, 4.523, 4.862], [9.866, 10.342, 6.991], [7.469, 9.248, 12.937], [11.495, 0.606, 11.995], [4.278, 6.699, 9.543], [12.477, 6.405, 1.943], [6.828, 3.782, 13.801], [7.407, 9.388, 1.838], [11.272, 4.062, 4.974], [0.631, 7.157, 4.54], [4.774, 0.225, 3.153], [5.798, 12.378, 13.823], [9.686, 11.77, 0.147]]}}, "structure_relaxed_by_dft": {"cubic_cell_side_angstrom": 14.556, "positions_angstrom": {"As": [[5.115, 12.762, 10.04], [3.923, 14.129, 0.926], [2.712, 1.918, 12.756], [8.053, 5.544, 12.956], [9.874, 9.387, 0.572], [6.677, 1.601, 9.396], [2.407, 9.899, 13.869], [11.859, 9.39, 6.07], [5.381, 4.731, 2.846], [8.063, 12.68, 1.011], [12.805, 3.593, 8.345], [0.241, 2.756, 3.421], [8.094, 10.714, 10.74], [9.796, 7.567, 3.635], [9.753, 12.52, 11.521], [0.753, 9.468, 3.156], [13.787, 4.042, 11.547], [8.636, 14.438, 3.643], [11.655, 0.465, 9.782], [14.334, 13.561, 6.047], [13.416, 6.986, 14.144], [11.166, 2.1, 3.653], [0.761, 9.239, 7.107], [4.053, 8.002, 1.883], [5.772, 13.819, 6.184], [1.036, 12.38, 0.376], [14.003, 14.361, 12.356], [10.638, 12.723, 6.559]], "Se": [[1.654, 7.348, 5.945], [8.402, 9.489, 4.045], [3.868, 10.599, 6.96], [9.396, 8.753, 10.471], [10.677, 2.466, 8.901], [6.832, 6.176, 4.196], [3.151, 9.76, 3.205], [9.445, 2.959, 2.161], [10.832, 7.229, 5.77], [11.311, 12.134, 4.276], [8.206, 0.188, 14.248], [10.007, 1.538, 0.323], [0.301, 10.649, 5.171], [0.324, 1.864, 13.31], [11.753, 11.44, 10.723], [0.77, 4.001, 1.454], [13.062, 4.057, 0.865], [6.607, 12.657, 8.138], [5.825, 2.999, 5.74], [2.421, 3.178, 4.32], [9.457, 13.953, 9.582], [9.11, 4.065, 11.357], [5.373, 5.29, 0.517], [3.902, 9.656, 11.682], [1.594, 11.822, 10.066], [6.766, 1.393, 3.037], [3.797, 1.917, 0.362], [13.399, 13.299, 14.417], [9.72, 1.198, 5.37], [1.374, 5.106, 11.214], [2.738, 1.163, 5.488], [4.472, 3.987, 7.425], [11.418, 9.054, 2.434], [3.382, 6.024, 3.117], [13.138, 8.62, 7.951], [2.285, 9.637, 9.729], [6.921, 8.802, 7.691], [9.915, 5.832, 14.473], [5.18, 8.829, 6.106], [12.894, 12.424, 7.532], [0.359, 9.672, 12.591], [14.157, 2.291, 9.884], [7.701, 4.386, 5.506], [1.889, 13.781, 2.182], [13.4, 9.409, 14.398], [3.024, 13.353, 8.95], [6.675, 6.731, 8.774], [2.413, 13.182, 13.202], [4.048, 12.28, 5.368], [12.997, 13.706, 3.982], [11.414, 6.481, 12.752], [6.912, 3.732, 10.464], [11.342, 9.373, 11.757], [1.428, 1.668, 7.393], [5.835, 0.206, 11.201], [7.586, 12.754, 4.966], [12.927, 5.533, 9.775], [4.376, 2.292, 9.066], [2.338, 7.671, 0.19], [2.731, 4.36, 12.988], [4.349, 7.312, 11.823], [13.856, 1.341, 6.404], [13.825, 4.405, 4.967], [9.941, 10.471, 7.084], [7.337, 10.027, 12.959], [11.729, 0.702, 12.224], [4.48, 6.642, 9.592], [12.523, 6.263, 1.682], [7.02, 3.823, 14.271], [7.745, 9.228, 1.812], [11.45, 4.227, 4.753], [0.275, 7.263, 4.055], [4.771, 0.185, 3.286], [6.346, 11.911, 13.901], [10.143, 11.797, 0.283]]}}, "run_times": ["melt and quench on a learned NEP in LAMMPS, and an anneal on PET-MAD-S 1.6, 6 runs (97 to 103 atoms): 1,077 to 1,174 s each on 4 vCPUs (AMD EPYC).", "r²SCAN+rVV10 relaxation in VASP, 6 runs (97 to 103 atoms): 555 to 2,045 s each on 16 vCPUs (AMD EPYC).", "r²SCAN response to a field in VASP, 2 runs (97 atoms): 2,065 to 2,192 s each on 16 vCPUs (AMD EPYC).", "r²SCAN+rVV10 force constants in VASP, 2 runs (97 atoms): 544 to 686 s each on 16 vCPUs (AMD EPYC).", "r²SCAN+rVV10 elastic constants in VASP, 6 runs (97 to 103 atoms): 584 to 1,837 s each on 16 vCPUs (AMD EPYC, Intel Xeon).", "HSE06 levels in VASP, 4 runs (97 to 103 atoms): 159 to 267 s each on 16 vCPUs (AMD EPYC).", "r²SCAN optical spectrum in VASP, 4 runs (97 to 103 atoms): 513 to 1,028 s each on 16 vCPUs (AMD EPYC).", "r²SCAN response to a field in VASP, with no result, 2 runs: 96 to 119 s each on 16 vCPUs (AMD EPYC)."]}